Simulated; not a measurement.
{"material": "KSbO₃/AgTaO₃ on KSbO₃(001)", "family": "junctions of perovskite oxides", "design": {"substrate": "KSbO3", "face": "001", "first": "KSbO3", "second": "AgTaO3"}, "method": "PAW at 520 eV. Each layer is relaxed in r²SCAN as a strained bulk crystal. Its band edges are those of a dielectric-dependent hybrid, which is PBE0 with its share of exact exchange set once to the inverse of the layer's electronic permittivity in r²SCAN. r²SCAN adds the shifts from a finer k-mesh and from spin–orbit coupling. The potentials at the atoms of an r²SCAN superlattice line up the two layers, whose middles are held while the interfaces relax, and the barriers are the mean of its two interfaces'.", "check_against_measurements": {"summary": "The barrier for holes was compared with five measured junctions (Schafranek et al., 2011; Treske et al., 2015; Baniecki et al., 2017; Kim et al., 2019; Hoffmann et al., 2026), which are too few for a verdict. Two of the five are photoemission values that their authors think 0.3 and 0.4 eV too small, and two more junctions were left out since laboratories disagree. Its mean error was 0.58 eV in a value, more than the measured values' mean size of 0.34 eV, and 0.43 eV in a change between two junctions, which beats predicting no change (0.73 eV) only through one of the five. Two barriers calculated as 1.1 eV were measured as 0.16 and 0.30 eV, and one calculated as −0.54 eV as 0.15 eV. HSE06, which hadn't been chosen beforehand, did better on the same five, with 0.37 eV in a value and 0.16 eV in a change. The barrier for electrons did worse than predicting no change, with a mean error of 1.2 eV on six junctions, whose values were derived from valence offsets and gaps, or from tunnelling fits that their authors call underestimates (Kim et al., 2017 and 2019; Cho et al., 2021). Alloys and the gaps are unchecked.", "properties": {"barrier for holes": {"bar": "missed, with too few cases, an error in a change of 0.43 eV, against a bar of 0.35 and 0.73 for predicting no change, and an error in a value of 0.58 eV, against a bar of 0.17", "least_change_taken_as_resolved": "0.75 eV"}}, "failed": {"barrier for electrons": "an error in a change of 0.83 eV, against a bar of 0.13 and 0.27 for predicting no change"}}, "no_result": "A layer has next to no gap in r²SCAN, so it has no permittivity to set the hybrid by.", "run_times": ["r²SCAN relaxation of a strained layer in the DFT code, 4 runs (20 atoms): 31 to 66 s each on 16 vCPUs (AMD EPYC, Intel Xeon).", "r²SCAN bands and permittivity of a strained layer in the DFT code, with no result: 6 s on 16 vCPUs (AMD EPYC).", "r²SCAN bands and permittivity of a strained layer in the DFT code (20 atoms): 96 s on 16 vCPUs (Intel Xeon).", "r²SCAN relaxation of the superlattice (120 atoms): 606 s on 16 vCPUs (Intel Xeon)."]}